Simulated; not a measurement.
{"formula": "ZrB12", "space_group": "Fm-3m", "property": "the elastic constants, and the bulk, shear and Young's moduli", "method": {"name": "small strains, starting from the crystal as relaxed in MS2", "program": "VASP 6.6.1", "run_in": "MS2", "as_run": ["VASP strained the relaxed crystal, in MS2."], "in_general": "The cell is strained slightly along each independent direction, its atoms are relaxed, and the elastic constants are read from the stresses, in the ground state's own method and magnetic order. The moduli are Hill's means for a dense polycrystal at 0 K. They say how a perfect crystal gives at first, and nothing of when it yields or breaks. Our DFT code, VASP or ABINIT gives the forces and stresses, and our own scripts fit the constants to them. Outside our DFT code they also relax the atoms, and they correct VASP's stress for its cutoff."}, "notes": ["VASP strained the relaxed crystal, in MS2."], "structure": {"cell": {"a": 7.371}, "sites": [["Zr", "4a", 0, 0, 0], ["B", "48i", 0.5, 0.1699, 0.1699]], "relaxed_in": "MS2", "starting_structure": "a measured one from the Crystallography Open Database"}, "values": {"bulk_modulus_in_GPa": 246, "shear_modulus_in_GPa": 228, "Young's_modulus_in_GPa": 522}, "notes_on_the_results": {"notes": ["Elastic constants in GPa (atoms relaxed under strains of about 2%): C₁₁ = 478, C₁₂ = 131, C₄₄ = 273.", "A polycrystal, by Hill's mean: bulk modulus 246 GPa, shear modulus 228 GPa, Young's modulus 522 GPa, Poisson's ratio 0.15."]}, "run_times": {"this_calculation": ["The learned potential PET-OMat, finite-difference Hessian to precondition DFT's relaxation, 2 runs (13 atoms): 12 to 13 s each on 4 vCPUs (AMD EPYC).", "VASP, MS2 relaxation in a fixed cell for the elastic constants, 2 runs (13 atoms, 11×11×11 k-mesh, 3 steps): 4.8 to 6.1 min each on 16 vCPUs (AMD EPYC).", "Together these used 2.9 vCPU-hours."]}}